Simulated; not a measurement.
{"formula": "Bi2OS2", "space_group": "P4/nmm", "property": "band gap's change with temperature", "method": {"name": "the non-adiabatic theory of Allen, Heine and Cardona, with r²SCAN's electrons and harmonic phonons from displaced atoms in a supercell", "program": "VASP 6.6.1, with our DFT code for the Born charges, the electronic permittivity and the expansion's effect on the gap; UPET 0.3.1 for the learned potentials; phonopy 4.13.0 to test the phonons; and our own scripts for the force constants, the longest polar waves, Fröhlich's estimate and the expansion", "known_error": "In our tests on tetrahedral group IV, III–V and II–VI semiconductors, 12 slopes near 300 K were typically 12% off measurement, mostly too gentle, and 15 zero-point shifts 40% off (most against the values in Miglio et al., arXiv:2011.12765), mostly too large in size, but other crystals may err far more: in LiH the method missed nearly all of the gap's measured fall from 0 to 300 K."}, "notes": ["The thermal expansion is by the quasi-harmonic approximation to first order, in the learned potential PET-OMAD, on a structure that the potential relaxed and DFT didn't. Its strains are put on the cell that is given, and DFT gives their effect on the gap.", "That expansion may be far off, as the learned potential that gives it has no dispersion, which layers, chains and molecules need.", "The phonons were calculated in one supercell, of 80 atoms and with one wave vector for its electrons, and interpolated to a mesh of 18×18×6, with a correction for longer polar waves.", "With Bi, spin–orbit coupling can change an edge and its shift.", "Each shift, and each change of the cell, is from the static crystal, whose atoms are at rest. A band edge's shift is positive upward in energy. The edges' wave vectors are the ground state's, and a real or warm crystal may order its valleys otherwise. Excitons, spin–orbit coupling and the phonons' anharmonicity are left out.", "The vibrations are calculated without rVV10, in the cell that was relaxed with it.", "In our tests on layered HfS₂ and MoSe₂, the gap's fall from 0 to 300 K at a fixed lattice was a fifth and a half of the measured one (PMC9502516 and PMC8978178), and the expansion made both misses larger.", "Fröhlich's binding, αħω, is what the field of the polar phonons alone would give a carrier at its band edge, and is only for comparison. Its mass is the square of the mean of √m over directions and over the edge's bands, a polar phonon's energy from the edge.", "A band edge's k is in the reciprocal vectors of the cell that is given.", "The remaining notes are on the crystal's structure and ground state.", "The ground state's two gaps alone don't show whether spin–orbit coupling has inverted the bands.", "Without spin–orbit coupling, the gap in r²SCAN+rVV10 of a compound of Pb, Bi or Po can be far wider than the real one, as it is in PbTe and Bi₂Te₃.", "With spin–orbit coupling a gap in r²SCAN+rVV10 is usually too narrow, unless the bands are inverted, so it needn't be nearer the real one than the gap without."], "caution": "Some of these results are doubtful; see the notes after them.", "values": {"slope_at_300_K_meV_per_K": null, "zero_point_shift_meV": null, "shift_at_300_K_meV": null}, "structure": {"origin_choice": 2, "cell": {"a": 3.948, "c": 13.912}, "sites": [["Bi", "2c", 0.25, 0.25, 0.0898], ["Bi", "2c", 0.25, 0.25, 0.6331], ["O", "2a", 0.75, 0.25, 0], ["S", "2c", 0.25, 0.25, 0.3924], ["S", "2c", 0.25, 0.25, 0.813]], "relaxed_in": "r²SCAN+rVV10", "starting_structure": "a calculated one from the Materials Project"}, "ground_state": {"method": "r²SCAN+rVV10", "program": "our DFT code", "energy_above_hull_meV_per_atom": 0, "band_gap_eV": 1.08, "band_gap_with_spin_orbit_eV": 0.49, "magnetic_order": "none"}, "notes_on_the_results": {"notes": ["No value is given.", "In r²SCAN a phonon branch is imaginary or nearly so between the wave vectors that were calculated.", "Either the crystal is close to a distortion or the interpolation fails, and harmonic averages can't be trusted.", "The run's numbers follow all the same, and may be far off.", "At a fixed lattice, zero-point motion moves the valence edge (at a point near k = (0.47, 0, 0.02)) by +31 meV and the conduction edge (at a point near k = (0.47, 0, 0.02)) by −56, and so the gap by −87.", "At 300 K these are +14, −88 and −102 meV.", "For comparison, the long-range field of polar phonons alone would bind a hole by 24 meV (α = 0.75, with ⟨√m⟩² = 0.26 electron masses), and an electron by 26 meV (α = 0.82, with ⟨√m⟩² = 0.3 electron masses).", "That is Fröhlich's αħω, with ε∞ = 13.5, ε₀ = 120.1 and a mean polar phonon of 32 meV.", "The phonons' mean energy is 23 meV.", "The atoms' root mean square displacements along one axis at 0 and 300 K are, in pm: O 5.7 and 8.9; S 5.7 and 10.9; Bi 3.4 and 9.6.", "The expansion changes the volume by +0.55% at 0 K and +1.56% at 300 K, by which temperature it has changed a by +0.67% and c by +0.22%.", "That would move the gap by +7 meV at 0 K and +19 meV at 300 K, with a slope of +0.051 meV/K.", "At a fixed lattice, the gap changes by −0.095 meV/K near 300 K.", "With that expansion, which is itself unsure, the gap's shifts at 0 and 300 K would be −80 and −82 meV, with a slope of −0.045 meV/K.", "None of these shifts is settled.", "Halving that mesh moves the shifts at 0 and 300 K by 23 and 15 meV, and the slope by 0.05 meV/K.", "The valence edge's shift was taken 0.05 Å⁻¹ from it, at the nearest point that the sums' meshes hold, which makes it less sure.", "The conduction edge's shift was taken 0.05 Å⁻¹ from it, at the nearest point that the sums' meshes hold, which makes it less sure.", "Some phonons come out imaginary or next to zero from the interpolation, and the imaginary ones are left out.", "A second run, in a wider supercell, could outlast the 20 hours that a run is given here.", "In VASP's runs for the vibrations, the gap between the wave vectors of the ground state's edges is 1.10 eV before any shift.", "The modes that slide and bend the layers are therefore rough, and so is the slope, which they feed."]}, "run_times": {"this_property": ["Our DFT code, r²SCAN single point (10 atoms, 128 k-points): 8 s on 4 vCPUs (AMD EPYC).", "Our DFT code, r²SCAN DFPT permittivity and Born charges with their ground state (10 atoms, 128 k-points, 432-point k-mesh for the density and further k-points of its own for the field's response): 2.0 min on 4 vCPUs (Intel Xeon 6975P-C).", "The learned potential PET-OMAD, relaxation, and quasi-harmonic phonons in supercells (10-atom unit cell): 1.9 min on 4 vCPUs (AMD EPYC).", "Our DFT code, r²SCAN+rVV10 single point, 4 runs (10 atoms, 196 k-points): 9 to 11 s each on 4 vCPUs (AMD EPYC), summing to 40 s.", "Our DFT code, r²SCAN+rVV10 single point with band energies, 6 runs (10 atoms, 50 k-points): from 7 s (bands at 1 k-point) to 11 s (bands at 34 k-points) on 4 vCPUs (AMD EPYC), summing to 54 s."]}}